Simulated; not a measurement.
{"material": "amorphous Zr₅₅Hf₂₁Ba₁₇Sc₇ oxide", "nominal_atomic_percent": {"Ba": 6.08, "Hf": 7.51, "O": 64.22, "Sc": 2.5, "Zr": 19.68}, "how_its_cells_were_made": "The learned potential PET-MAD-S 1.6 cooled 6 melts of about 100 atoms (starting temperature 3600 to 4400 K) at 79 to 98 K/ps, with its pressure corrected to DFT's, to 45% of their starting temperature, and then to 300 K in a few ps. VASP, in r²SCAN+rVV10 without spin, then relaxed each glass's atoms and volume at 0 K. Springs kept the hot anions from pairing. So fast a quench leaves more disorder than a real glass has, and the composition may really crystallise or unmix.", "cell": "Number 1 of 6. One cell's values scatter about the glass's.", "atoms_in_the_cell": {"Ba": 6, "Hf": 8, "O": 65, "Sc": 2, "Zr": 20}, "structure": {"method": "A learned potential's quench, last relaxed in r²SCAN+rVV10 by our DFT code.", "cubic_cell_side_angstrom": 11.204, "positions_angstrom": {"Ba": [[5.74, 10.65, 0.1], [1.26, 6.27, 7.09], [0.94, 9.9, 6.92], [3.14, 9.45, 2.33], [5.39, 6.4, 5.86], [9.56, 9.6, 0.76]], "Hf": [[8.76, 6.98, 9.25], [10.57, 4.89, 10.08], [0.07, 4.12, 2.31], [0.32, 8.07, 3.51], [7.63, 9.83, 8.37], [10.74, 1.84, 0.11], [2.67, 2.18, 1.56], [5.54, 3.53, 3.4]], "O": [[10.23, 6.02, 8.34], [9.43, 4.38, 3.22], [7.43, 0.51, 7.2], [5.64, 9.5, 8.61], [7.44, 10.6, 2.2], [0.03, 0.84, 5.83], [5.87, 4.8, 0.05], [2.29, 1.44, 3.83], [10.39, 7.11, 10.61], [4.46, 2.01, 2.56], [2.22, 2.26, 6.75], [4.77, 1.3, 9.8], [7.35, 2.63, 10.59], [7.82, 7.67, 7.52], [2.18, 3.93, 2.72], [0.08, 0.01, 10.86], [5.04, 10.63, 3.42], [2.73, 0.37, 0.72], [9.57, 7.84, 2.95], [6.48, 1.49, 4.35], [7.09, 3.05, 2.2], [7.31, 7.44, 4.45], [2.69, 5.2, 5.15], [3.14, 10.52, 5.44], [10.96, 8.07, 5.5], [0.44, 1.88, 1.99], [9.97, 3.94, 0.7], [7.37, 5.94, 1.77], [3.8, 3.62, 8.8], [9.36, 9.75, 7.16], [6.62, 4.17, 5.04], [4.29, 2.95, 5.01], [0.81, 8.45, 1.45], [4.8, 5.37, 3.05], [8.44, 5.26, 10.14], [8.36, 9.9, 4.85], [1.11, 8.94, 9.53], [3.15, 10.66, 8.42], [2.28, 7.69, 3.97], [3.3, 6.72, 1.32], [1.61, 1.33, 9.05], [8.21, 8.78, 9.96], [0.47, 10.12, 3.52], [5.76, 9.13, 5.61], [0.98, 4.18, 8.92], [0.18, 3.14, 4.13], [9.24, 5.96, 5.34], [0.55, 5.99, 2.95], [1.3, 2.98, 0.1], [8.59, 2.57, 6.21], [3.65, 8.02, 7.36], [5.53, 7.4, 10.52], [2.75, 6.48, 9.7], [7.85, 0.11, 9.73], [0.95, 5.44, 0.13], [4.84, 0.93, 6.64], [9.18, 1.2, 1.14], [9.41, 1.09, 4.01], [3.29, 9.18, 10.88], [0.22, 3.89, 6.43], [6.51, 3.0, 8.16], [3.77, 3.33, 0.26], [5.73, 8.27, 2.19], [10.07, 2.85, 9.54], [9.94, 1.05, 7.92]], "Sc": [[7.81, 4.24, 0.63], [9.75, 4.0, 5.25]], "Zr": [[4.2, 0.85, 4.51], [4.07, 8.08, 9.43], [9.14, 0.39, 6.03], [0.28, 0.86, 3.79], [8.92, 8.11, 5.8], [1.2, 7.49, 11.0], [4.43, 9.85, 6.83], [6.61, 9.37, 3.7], [7.94, 1.25, 2.69], [2.48, 4.4, 10.28], [5.46, 3.2, 10.07], [3.55, 1.54, 8.19], [1.93, 10.73, 10.21], [6.5, 2.46, 6.17], [2.06, 3.33, 5.05], [5.41, 6.54, 1.16], [8.2, 1.84, 8.85], [0.32, 2.38, 7.81], [8.54, 6.22, 3.36], [2.71, 5.92, 3.11]]}}, "density": {"method": "The volume that VASP's r²SCAN+rVV10 gave after the learned potential's quench.", "known_error": "It was 4% from the measured density (root mean square) in 45 oxide glasses and dense films.", "g_per_cm3": 6.15}, "thermal_conductivity": {"method": "Calculated by the harmonic theory of Allen and Feldman, in r²SCAN+rVV10 without spin, by our plane-wave PAW DFT code. That relaxed the cell's atoms again at its volume, to 0.003 eV/Å, and found its force constants by perturbation theory, at 500 eV and Γ. They were interpolated to 4×4×4 wavevectors, with the long-ranged forces of the Born charges. A mode's diffusivity sums its couplings to the others by the heat flux, and we gave that sum's delta function a Gaussian's standard deviation of 1.1 meV, which is four spacings of the lower half of the modes. The modes have Bose–Einstein statistics, and the structure is frozen at every temperature. Anharmonicity, the long free paths of sound waves, any electrons' heat and a film's interfaces are left out.", "known_error": "It usually reads low, and it failed its check on films. For about 55 bulk oxide glasses at room temperature, it gave a median 0.8 of the measured value, and 0.65 to 1.1 for eight in ten. About a quarter of those were measured as diffusivities, which we multiplied by our own heat capacities. For 19 oxide and nitride films the median was 0.8 too, but that range was 0.5 to 1.6, and it predicted the changes between one laboratory's films no better than assuming none. In–Zn and In–Ga–Zn oxides read 0.45 to 0.75, and no oxide of Hf or Zr could be checked. Other temperatures are nearly unchecked, and the cold values can be much lower still, as Si₃N₄'s was at 100 K.", "at_300_k_w_per_m_k": 0.795, "along_x_y_and_z_at_300_k_w_per_m_k": [0.791, 0.825, 0.771], "by_temperature_w_per_m_k": {"100 K": 0.395, "150 K": 0.55, "200 K": 0.662, "250 K": 0.741, "300 K": 0.795, "400 K": 0.862, "500 K": 0.898, "600 K": 0.92}}, "dielectric_response": {"method": "Perturbation theory in r²SCAN+rVV10 by our DFT code, on a shifted 2×2×2 mesh, with the ions' part from the harmonic modes at Γ. One soft mode can dominate that part in a cell.", "known_error": "These weren't themselves checked against measurements. In 356 oxide cells both constants were a median 2% above those of a method in VASP, whose static constant erred by about 25% against measured oxides. That one was 1.6 to 1.8 times too high for five of nine films with much La or Zr, and only 0.4 to 0.6 of the four highest measured constants, those of Nb₂O₅, SrTa₂O₆, LaLuO₃ and a bismuth borate.", "electronic_dielectric_constant": 4.24, "static_dielectric_constant": 19.4, "mean_born_charges_e": {"Ba": 2.84, "Hf": 4.85, "O": -2.5, "Sc": 3.97, "Zr": 4.95}}, "run_times": ["r²SCAN+rVV10 relaxation, perturbation theory with a field and Allen–Feldman sums in our DFT code (101 atoms): 778 s on 16 vCPUs (AMD EPYC)."]}